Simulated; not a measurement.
{"formula": "ZrSnS3", "space_group": "Pnma", "property": "the optical frequencies, with the atoms that move in each", "method": {"name": "lattice dynamics at Γ, starting from the crystal as relaxed in r²SCANh", "program": "our DFT code", "run_in": "r²SCANh", "as_run": ["Our DFT code calculated the vibrations at Γ by perturbation theory in r²SCANh, for the relaxed crystal. The force constants come from a coarser k-mesh than usual, and are corrected by the change that r²SCAN shows between the two."], "in_general": "The harmonic frequencies at the zone centre of the primitive cell are calculated in the ground state's own method and magnetic order, for a metal or an insulator. They leave out the longitudinal shift, anharmonicity and the rest of the zone, so they can't show that a crystal is stable. Against 15 or more crystals' measurements, r²SCAN's and HSE06's highest frequency was typically 2 or 3% off, more if soft. Our DFT code gives the force constants, or VASP the forces on displaced atoms, from which our own scripts take them. The scripts impose the crystal's symmetry and the acoustic sum rule, and find the modes."}, "notes": ["Our DFT code calculated the vibrations at Γ by perturbation theory in r²SCANh, for the relaxed crystal. The force constants come from a coarser k-mesh than usual, and are corrected by the change that r²SCAN shows between the two."], "structure": {"cell": {"a": 9.447, "b": 3.738, "c": 14.173}, "sites": [["Zr", "4c", 0.1577, 0.25, 0.0499], ["Sn", "4c", 0.0548, 0.25, 0.6683], ["S", "4c", 0.014, 0.25, 0.8948], ["S", "4c", 0.1758, 0.25, 0.4965], ["S", "4c", 0.2673, 0.25, 0.2137]], "relaxed_in": "r²SCANh", "starting_structure": "a measured one from the Crystallography Open Database"}, "values": {"lowest_optical_vibration_at_Γ_in_cm⁻¹": 29, "highest_vibration_at_Γ_without_the_longitudinal_shift_in_cm⁻¹": 338}, "notes_on_the_results": {"notes": ["Optical vibrations at Γ in cm⁻¹, each with the element that has the largest share of its kinetic energy: 29 (40% Sn), 30 (40% Sn), 33 (84% Sn), 37 (82% Sn), 43 (76% Sn), 50 (47% Sn), 50 (73% Sn), 54 (74% Sn), 62 (55% Zr), 65 (64% Zr), 66 (42% Sn), 72 (46% Sn), 73 (46% Sn), 74 (40% Zr), 83 (79% Zr), 83 (75% Sn), 84 (79% Zr), 123 (44% Sn), 124 (47% Sn), 160 (47% Zr), 162 (55% Zr), 167 (71% S), 168 (69% S), 191 (89% S), 191 (87% S), 202 (87% S), 209 (83% S), 216 (87% S), 224 (89% S), 227 (89% S), 228 (90% S), 229 (89% S), 230 (89% S), 239 (99% S), 240 (100% S), 242 (73% S), 249 (99% S), 249 (100% S), 252 (72% S), 259 (83% S), 262 (90% S), 265 (80% S), 269 (99% S), 270 (84% S), 281 (98% S), 290 (80% S), 292 (75% S), 299 (77% S), 305 (85% S), 311 (78% S), 311 (59% S), 314 (88% S), 326 (97% S), 326 (96% S), 329 (89% S), 338 (74% S), 338 (65% S). In a polar crystal these are the transverse frequencies.", "Each element's frequency in cm⁻¹, if one of its atoms moved in every primitive cell, all in step, with the other atoms held, as a root mean square over sites and directions: Zr 170, Sn 112 and S 244. That leaves out the forces between an atom and its own copies, the nearest 3.7 Å away, so an atom that moved alone could be far faster. The root mean square of all the frequencies at Γ, with the three acoustic ones as zero, is 210 cm⁻¹."]}, "run_times": {"this_calculation": ["Our DFT code, r²SCANh DFPT Γ-point phonons with their ground state (20 atoms, 10 k-points): 14 min on 32 vCPUs (AMD EPYC).", "Our DFT code, r²SCAN DFPT Γ-point phonons with their ground state, 2 runs (20 atoms): 22 s (10 k-points) and 86 s (60 k-points) on 16 vCPUs.", "Together these used 7.8 vCPU-hours."]}}